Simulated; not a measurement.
{"formula": "H5As3O10", "space_group": "P-1", "property": "refractive index and optical absorption", "method": {"name": "r²SCAN+rVV10 by independent particles, moved to HSE06's gap, without excitons, local fields, phonons or spin–orbit coupling", "program": "dft", "known_error": "In our tests on 54 crystals with direct gaps over 1.2 eV, it missed the refractive index measured below the gap by 3% on average, while Abbe numbers were about a quarter too high, and absorption near the edge was often only half the measured."}, "notes": ["Local fields would lower the index and the absorption most for light polarised perpendicular to its layers. In our tests on four layered semiconductors, that index less the one within the layers was 0.2 to 0.6 too high, so a large birefringence may be half the real one, and a small one many times too small or of the wrong sign.", "The remaining notes are on the crystal's structure and ground state.", "The gap in r²SCAN+rVV10 is typically 20 to 30% too narrow, by our tests."], "structure": {"cell": {"a": 4.666, "b": 5.645, "c": 7.128, "alpha": 100.49, "beta": 98.02, "gamma": 100.67}, "sites": [["H", "1a", 0, 0, 0], ["H", "2i", 0.2205, 0.6654, 0.8937], ["H", "2i", 0.439, 0.301, 0.3294], ["As", "1f", 0.5, 0, 0.5], ["As", "2i", 0.1079, 0.2591, 0.7727], ["O", "2i", 0.0004, 0.794, 0.021], ["O", "2i", 0.1817, 0.7349, 0.3979], ["O", "2i", 0.3228, 0.5515, 0.8169], ["O", "2i", 0.3097, 0.1987, 0.3945], ["O", "2i", 0.334, 0.0633, 0.7229]], "relaxed_in": "r²SCAN+rVV10", "starting_structure": "a measured one from the Crystallography Open Database"}, "values": {"refractive_index_at_long_wavelengths": 1.7, "electronic_permittivity": 2.9, "refractive_index_at_589_nm": 1.72, "refractive_index_at_589_nm_by_polarisation": {"at 57° from b": 1.69, "at 30° from c": 1.72, "at 30° from a": 1.76}, "birefringence_at_long_wavelengths": 0.072, "birefringence_at_589_nm": 0.075, "abbe_number": 55, "onset_of_direct_absorption_at_1_per_μm_eV": 5.79, "onset_above_band_gap_eV": 0.25, "onset_of_direct_absorption_at_10_per_μm_eV": 6.6, "direct_absorption_at_589_nm_per_μm": 0, "efficiency_of_an_ideal_solar_cell_0.5_μm_thick_by_direct_absorption_percent": 0.0}, "ground_state": {"method": "r²SCAN+rVV10", "program": "dft", "energy_above_hull_meV_per_atom": 0, "magnetic_order": "none"}, "notes_on_the_results": {"notes": ["Every transition is moved up by 1.35 eV, which makes the least direct gap 5.57 eV, as in HSE06. The band gap in HSE06 is 5.54 eV, and without phonons nothing is absorbed between the two.", "The transition across r²SCAN+rVV10's least direct gap, at Γ, is forbidden or nearly so: its Kane energy 2|p|²/m is under 0.01 eV. The first transition at that point whose mean Kane energy is 1 eV or more lies 0.19 eV higher.", "Some polarisation reaches 1 per μm at 5.75 eV, and at 6.21 eV all of them do, a spread of 0.46 eV. The first polarisation lies at 44° from c and the last at 39° from b, 89° apart.", "Up to 13 eV, the mean ε₂, smoothed by 0.1 eV, has peaks of 2.2 at 8.0 eV, 2.0 at 9.2 eV and 3.3 at 11.7 eV.", "The onsets share the error of HSE06's gap. In our tests on crystals other than halides to which it gave 4 to 6 eV, HSE06 missed 14 measured band gaps by 0.4 eV on average, nearly always too narrow, and 28 edges of absorption by as much, either way."]}, "run_times": {"this_property": ["HSE06 single point with band energies (18 atoms, 30 k-points, bands at 7 k-points): 20 s on 16 vCPUs (AMD EPYC).", "r²SCAN+rVV10 single point with independent-particle optics, 2 runs (18 atoms, 112 k-points): 13 s (1 k-point for the optics, 28 empty bands) and 76 s (44 empty bands, k·p interpolation between the k-points) on 16 vCPUs (AMD EPYC).", "Together these used 29 vCPU-minutes."]}}